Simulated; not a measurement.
{"formula": "Ti2Ni3CuAl2", "space_group": "P3m1", "property": "orbital make-up of the electronic states", "method": {"name": "r²SCAN, with Löwdin's projections of the states", "program": "our DFT code", "known_error": "In our tests on 61 crystals, our DFT code and VASP agreed within 0.05 eV on a centre and 1 point on a share nine times in ten, but another choice of orbitals often changes a share by 10 to 60% of itself, and typically moves a centre by 0.1 eV, or by 0.3 for an early metal's d and 0.7 for a metal's p."}, "notes": ["Our DFT code projects the states on free atoms' orbitals, made orthogonal by Löwdin's method, and our own script averages over energy, so counts and shares are approximate.", "A shell's centre is the mean energy of the middle 80% of its filled states, over all its element's atoms, and its marks are the means around their 10% and 90% points. Its count includes its share of the bonds, so a formally empty shell has one too.", "Energies are from the Fermi level, and states are counted down to −12 eV, or −17 for Ti 3d and Al 3p. A shell may have gaps between its marks, so its centre is a mean and needn't be a level. Weight in a distant band can pull a mark far out, and the centre too.", "Densities of states are of both spins, and are converged to about 5%, except beside narrow peaks and in dips. Those at the Fermi level are averaged over about 0.1 eV, so beside a steep edge they take in its tail.", "The rest of the states lies in shells that aren't named, such as most elements' outer s, or in no orbital, as between the atoms. Most metals' empty p shells aren't projected on, so their neighbours' counts and shares take in part of that weight."], "values": {"filled_shells": {"Ti 3d": {"electrons_per_atom": 2.9, "centre_eV": -1.99, "lower_mark_eV": -4.7, "upper_mark_eV": -0.3}, "Ni 3d": {"electrons_per_atom": 8.8, "centre_eV": -2.28, "lower_mark_eV": -3.7, "upper_mark_eV": -1.2}, "Cu 3d": {"electrons_per_atom": 9.6, "centre_eV": -3.72, "lower_mark_eV": -4.5, "upper_mark_eV": -2.3}, "Al 3p": {"electrons_per_atom": 2.6, "centre_eV": -3.17, "lower_mark_eV": -6.1, "upper_mark_eV": -0.5}}, "states_at_the_fermi_level_per_eV_per_atom": 0.37, "mean_states_per_eV_per_atom_in_ranges_from_the_fermi_level": {"−1.5 to 0 eV": 0.88, "−0.3 to 0 eV": 0.59, "0 to 0.3 eV": 0.33, "0 to 1.5 eV": 0.55}, "shares_at_the_fermi_level_percent": {"Ti 3d": 47, "Ni 3d": 23, "Al 3p": 15, "Cu 3d": 2, "the rest": 12}, "states_at_the_fermi_level_per_eV_per_atom_of_its_element": {"Ti 3d": 0.68, "Ni 3d": 0.23, "Cu 3d": 0.068, "Al 3p": 0.23}}, "structure": {"cell": {"a": 4.02, "c": 7.579}, "sites": [["Ti", "1a", 0, 0, 0], ["Ti", "1b", "1/3", "2/3", 0.4851], ["Ni", "1a", 0, 0, 0.3282], ["Ni", "1a", 0, 0, 0.661], ["Ni", "1b", "1/3", "2/3", 0.153], ["Cu", "1b", "1/3", "2/3", 0.8272], ["Al", "1c", "2/3", "1/3", 0.2441], ["Al", "1c", "2/3", "1/3", 0.7225]], "relaxed_in": "r²SCAN", "starting_structure": "a calculated one from the Open Quantum Materials Database"}, "ground_state": {"method": "r²SCAN", "program": "our DFT code", "energy_above_hull_meV_per_atom": 61, "magnetic_order": "none"}, "notes_on_the_results": {"notes": ["Within 1.5 eV of the Fermi level the density of states, per eV and atom and averaged over about 0.1 eV, is highest (1.85) at the lower end of that range. Within 1.5 eV of the Fermi level it is lowest (0.31) at +0.15 eV."]}, "run_times": {"this_property": ["Our DFT code, r²SCAN single point with density of states (8 atoms, 500 k-points, 3,249-point k-mesh for the density of states): 27 s on 16 vCPUs (AMD EPYC)."]}}